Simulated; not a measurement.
{"formula": "Fe2RuBr8", "space_group": "C2/m", "property": "effective masses", "method": {"name": "r²SCAN+U+rVV10 without spin–orbit coupling or phonons, as the bare bands' conductivity masses, averaged over each edge's carriers at 300 K", "program": "The DFT code and BoltzTraP2 26.3.1"}, "notes": ["A carrier's mass is the harmonic mean over directions.", "The distance to the next band is the least at one k-point, among the states within 0.1 eV of the edge.", "The moments are held in their order, which a real crystal may have lost at 300 K. Another order, even of nearly the same energy, can halve or double a heavy mass.", "Values are capped at 50 mₑ. A heavier mass is only rough, and the interpolation's noise can make it far too light.", "These masses can depend strongly on the U, and with the same U two codes differed by a quarter in one of our tests. Real carriers in such a crystal may hop as small polarons, which are left out.", "The remaining notes are on the crystal's structure and ground state.", "r²SCAN+U+rVV10 can choose the wrong magnetic order, or give one to a crystal that really has none."], "caution": "Some of these results are doubtful; see the notes after them.", "values": {"electron_mass_mₑ": 6.3, "electron_masses_by_direction_mₑ": {"along c": 2.1, "along b": "over 50", "along a": "over 50"}, "electron_density_of_states_mass_mₑ": 7.5, "effective_density_of_conduction_states_at_300_K_per_cm3": 5.2e+20, "distance_to_the_next_conduction_band_of_its_spin_eV": 0.26, "hole_mass_mₑ": 4.3, "hole_masses_by_direction_mₑ": {"along c": 1.9, "along b": 5.7, "along a": "over 50"}, "hole_density_of_states_mass_mₑ": 4.3, "effective_density_of_valence_states_at_300_K_per_cm3": 2.2e+20, "distance_to_the_next_valence_band_of_its_spin_eV": 0.2}, "structure": {"cell": {"a": 13.156, "b": 7.785, "c": 6.119, "beta": 90.88}, "sites": [["Fe", "4i", 0.162, 0, 0.6175], ["Ru", "2a", 0, 0, 0], ["Br", "4i", 0.1629, 0, 0.2237], ["Br", "4i", 0.333, 0, 0.706], ["Br", "8j", 0.0734, 0.2387, 0.7682]], "relaxed_in": "r²SCAN+U+rVV10 (U = 2.5 eV on Fe)", "starting_structure": "a calculated one from the Alexandria database"}, "ground_state": {"method": "r²SCAN+U+rVV10", "program": "dft", "energy_above_hull_meV_per_atom": 90, "magnetic_order": "antiferromagnetic"}, "notes_on_the_results": {"notes": ["Electrons: 2.11 mₑ along c, 190 along b and 1400 along a, with a harmonic mean of 6.26. Their density-of-states mass, with all bands and valleys, is 7.51 mₑ. At the edge's own wavevector, the next band of its spin lies 0.37 eV higher. Among the states within 0.1 eV of the edge, that vertical distance falls to about 0.26 eV.", "Holes: 1.91 mₑ along c, 5.66 along b and 680 along a, with a harmonic mean of 4.28. Their density-of-states mass, with all bands and valleys, is 4.31 mₑ. At the edge's own wavevector, the next band of its spin lies 0.27 eV lower. Among the states within 0.1 eV of the edge, that vertical distance falls to about 0.20 eV.", "The gap of these bands, 0.40 eV, is well under HSE06's, 1.51, but HSE06 can overstate the gaps of such compounds, so either may be the nearer.", "The real crystal may be a metal, without these band edges.", "The magnetic cell is twice as large as the crystal's primitive cell. That folds the bands, so the next band can be the same one, brought from another wavevector.", "The remaining notes are on the crystal's structure and ground state.", "The crystal's relaxation moved far from the starting structure.", "The crystal has moments on Ru, which has no U, and in our tests on such compounds the gap in r²SCAN+U+rVV10 was typically a third of HSE06's.", "The ground state leaves out spin–orbit coupling, which is strong on Ru, and can change or remove the moments, and with them the order and any gap."], "on_the_method": {"known_error": "We have no test on magnets or on bands as narrow as its electrons' and holes', whose masses depend strongly on the functional and the U, and whose real carriers often hop as small polarons."}}, "run_times": {"this_property": ["r²SCAN+U+rVV10 single point with band energies, 5 runs (22 atoms, 72 k-points, spin-polarised): from 20 s (bands at 28 k-points) to 2.2 min (bands at 320 k-points) on 16 vCPUs, summing to 7.3 min.", "BoltzTraP2, band interpolation and Boltzmann transport (22 atoms, 12 bands, 409 irreducible k-points): 5 s on 4 vCPUs (AMD EPYC).", "Together these used 1.9 vCPU-hours."]}}